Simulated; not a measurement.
{"formula": "Zr2Cu2Au", "space_group": "P4/mbm", "property": "orbital make-up of the electronic states", "method": {"name": "r²SCAN, with Löwdin's projections of the states", "program": "our DFT code", "known_error": "In our tests on 61 crystals, our DFT code and VASP agreed within 0.05 eV on a centre and 1 point on a share nine times in ten, but another choice of orbitals often changes a share by 10 to 60% of itself, and typically moves a centre by 0.1 eV, or by 0.3 for an early metal's d and 0.7 for a metal's p."}, "notes": ["Our DFT code projects the states on free atoms' orbitals, made orthogonal by Löwdin's method, and our own script averages over energy, so counts and shares are approximate.", "A shell's centre is the mean energy of the middle 80% of its filled states, over all its element's atoms, and its marks are the means around their 10% and 90% points. Its count includes its share of the bonds, so a formally empty shell has one too.", "Energies are from the Fermi level, and states are counted down to −12 eV, or −17 for Zr 4d. A shell may have gaps between its marks, so its centre is a mean and needn't be a level. Weight in a distant band can pull a mark far out, and the centre too.", "Densities of states are of both spins, and are converged to about 5%, except beside narrow peaks and in dips. Those at the Fermi level are averaged over about 0.1 eV, so beside a steep edge they take in its tail.", "The rest of the states lies in shells that aren't named, such as most elements' outer s, or in no orbital, as between the atoms. Most metals' empty p shells aren't projected on, so their neighbours' counts and shares take in part of that weight.", "These states are calculated without spin–orbit coupling, which would split Au 5d."], "structure": {"cell": {"a": 6.902, "c": 3.585}, "sites": [["Zr", "4g", 0.172, 0.672, 0], ["Cu", "4h", 0.3748, 0.8748, 0.5], ["Au", "2b", 0, 0, 0.5]], "relaxed_in": "r²SCAN", "starting_structure": "a calculated one from the Alexandria database"}, "values": {"filled_shells": {"Zr 4d": {"electrons_per_atom": 3.2, "centre_eV": -2.17, "lower_mark_eV": -5.4, "upper_mark_eV": -0.2}, "Cu 3d": {"electrons_per_atom": 9.6, "centre_eV": -3.66, "lower_mark_eV": -4.7, "upper_mark_eV": -2.8}, "Au 5d": {"electrons_per_atom": 9.6, "centre_eV": -5.0, "lower_mark_eV": -5.8, "upper_mark_eV": -3.3}}, "states_at_the_fermi_level_per_eV_per_atom": 0.91, "mean_states_per_eV_per_atom_in_ranges_from_the_fermi_level": {"−1.5 to 0 eV": 0.68, "−0.3 to 0 eV": 0.89, "0 to 0.3 eV": 0.89, "0 to 1.5 eV": 0.65}, "shares_at_the_fermi_level_percent": {"Zr 4d": 66, "Cu 3d": 8, "Au 5d": 3, "the rest": 24}, "states_at_the_fermi_level_per_eV_per_atom_of_its_element": {"Zr 4d": 1.5, "Cu 3d": 0.17, "Au 5d": 0.12}}, "ground_state": {"method": "r²SCAN", "program": "our DFT code", "energy_above_hull_meV_per_atom": 22, "magnetic_order": "none"}, "notes_on_the_results": {"notes": ["Within 1.5 eV of the Fermi level the density of states, per eV and atom and averaged over about 0.1 eV, is highest (0.92) at −0.05 eV. It stays above half of that from −1.28 to +0.78 eV. Within 1.5 eV of the Fermi level it is lowest (0.36) at −1.40 eV."]}, "run_times": {"this_property": ["Our DFT code, r²SCAN single point with density of states (10 atoms, 250 k-points, 1,800-point k-mesh for the density of states): 25 s on 16 vCPUs (AMD EPYC)."]}}